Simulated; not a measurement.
{"formula": "ZnIn2O4", "space_group": "Pnma", "property": "lattice thermal conductivity", "of": {"temperature_K": 600}, "method": {"name": "the phonons' Boltzmann equation with three-phonon, four-phonon and isotope scattering, and wave-like tunnelling between branches, on forces from r²SCAN", "program": "The DFT code, phono3py 4.13 and FourPhonon 1.3, with our own scripts for the force constants", "known_error": "In our test of r²SCAN near 300 K on 7 crystals with such strongly damped phonons, it was typically a factor of 1.4 from the measured value, and mostly too low."}, "notes": ["The crystal is taken as perfectly ordered, and any mixing of its elements on one kind of site, as in a solid solution, would usually lower the conductivity, and greatly if their masses differ widely.", "The conductivity is a mean over directions, for the perfect lattice as it is at 0 K, whether or not that survives to this temperature.", "The force constants were fitted to the forces in 50 randomly displaced supercells, with Born charges found by perturbation theory with r²SCAN.", "The strongest bonds set the cubic forces' share, which says little of a loosely held atom.", "The carriers' medians are weighted by the heat that each mode carries, and that of the free path needn't be the product of the other two. These medians follow whichever modes still carry the heat, so more scattering can raise them.", "The carriers' speed along a direction is only its part that way, and the figures that name no direction are of the mean.", "Branches are counted from the lowest at each wavevector.", "The phonons' mesh has 325 wavevectors, and a listed mode's share of the heat is that of all its equivalent wavevectors together. The modes nearest Γ also stand for the longer waves that the mesh misses, so their shares, and those of the lowest frequencies, depend on the mesh.", "Tunnelling between branches is in the conductivity, and is left out of the shares of the heat and of the medians.", "An element's sites are numbered in the order in which the structure lists them.", "Wavevectors q are in the reciprocal axes of the conventional cell.", "The remaining notes are on the crystal's structure and ground state.", "The gap of an oxide of Zn, Cd, In or tetravalent Sn in r²SCAN is often half the real one."], "caution": "Some of these results are doubtful; see the notes after them.", "structure": {"cell": {"a": 10.41, "b": 3.284, "c": 10.536}, "sites": [["Zn", "4c", 0.1307, 0.25, 0.0833], ["In", "4c", 0.1115, 0.25, 0.4178], ["In", "4c", 0.139, 0.25, 0.7852], ["O", "4c", 0.0244, 0.25, 0.6132], ["O", "4c", 0.2261, 0.25, 0.2425], ["O", "4c", 0.261, 0.25, 0.9615], ["O", "4c", 0.4591, 0.25, 0.3746]], "relaxed_in": "r²SCAN", "starting_structure": "a calculated one from the Alexandria database"}, "values": {"conductivity_W_per_m_K": 3.1, "conductivity_by_axis_W_per_m_K": {"a": 2.9, "b": 4.5, "c": 2.0}, "isotopically_pure_conductivity_W_per_m_K": 3.1, "conductivity_in_100_nm_grains_W_per_m_K": 2.6, "conductivity_by_axis_within_one_100_nm_grain_W_per_m_K": {"a": 2.3, "b": 3.8, "c": 1.7}, "frequency_below_which_heat_is_carried_in_100_nm_grains_cm-1": {"50%": 71, "90%": 199}, "percent_of_heat_by_the_lowest_three_branches_in_100_nm_grains": 43, "lattice_thermal_diffusivity_mm2_per_s": 1.0, "isochoric_heat_capacity_MJ_per_m3_K": 3.03, "heat_carriers": {"median_free_path_nm": 12, "median_speed_km_per_s": 2.5, "median_lifetime_ps": 4.9, "percent_of_heat_capacity_that_carries_half_the_heat": 1.1}, "heat_carriers_along_the_best_direction": {"median_speed_km_per_s": 2.0, "median_lifetime_ps": 3.6, "percent_of_heat_capacity_that_carries_half_the_heat": 1.3}, "heat_carriers_along_the_worst_direction": {"median_speed_km_per_s": 1.7, "median_lifetime_ps": 6.1, "percent_of_heat_capacity_that_carries_half_the_heat": 0.36}, "frequency_below_which_heat_is_carried_cm-1": {"50%": 57, "90%": 173}, "percent_of_heat_by_frequency_cm-1": {"0 to 50": 43, "50 to 100": 28, "100 to 150": 15, "150 to 200": 6, "200 to 250": 2, "250 to 300": 1, "300 to 350": 1, "over 350": 4}, "percent_of_heat_by_branch": {"1": 17, "2": 21, "3": 14, "4": 5, "5": 3, "6": 2, "7 to 84": 37}, "modes_that_carry_the_most_heat": [{"branch": 2, "at": "q = (1/5, 1/13, 0)", "equivalent_wavevectors": 4, "frequency_cm-1": 33, "speed_km_per_s": 3.2, "lifetime_ps": 32, "percent_of_heat": 3.1}, {"branch": 3, "at": "q = (1/5, 0, 0)", "equivalent_wavevectors": 2, "frequency_cm-1": 39, "speed_km_per_s": 5.6, "lifetime_ps": 20, "percent_of_heat": 3.0}, {"branch": 2, "at": "q = (0, 1/13, 0)", "equivalent_wavevectors": 2, "frequency_cm-1": 20, "speed_km_per_s": 2.8, "lifetime_ps": 54, "percent_of_heat": 2.7}, {"branch": 3, "at": "q = (0, 1/13, 0)", "equivalent_wavevectors": 2, "frequency_cm-1": 44, "speed_km_per_s": 5.0, "lifetime_ps": 16, "percent_of_heat": 2.5}, {"branch": 1, "at": "q = (1/5, 0, 0)", "equivalent_wavevectors": 2, "frequency_cm-1": 16, "speed_km_per_s": 2.5, "lifetime_ps": 70, "percent_of_heat": 2.1}, {"branch": 2, "at": "q = (1/5, 1/13, 1/5)", "equivalent_wavevectors": 8, "frequency_cm-1": 39, "speed_km_per_s": 3.0, "lifetime_ps": 13, "percent_of_heat": 2.0}, {"branch": 1, "at": "q = (0, 1/13, 1/5)", "equivalent_wavevectors": 4, "frequency_cm-1": 27, "speed_km_per_s": 2.7, "lifetime_ps": 28, "percent_of_heat": 1.9}, {"branch": 3, "at": "q = (0, 1/13, 1/5)", "equivalent_wavevectors": 4, "frequency_cm-1": 46, "speed_km_per_s": 4.4, "lifetime_ps": 9.7, "percent_of_heat": 1.8}], "heat_capacity_weighted_anharmonic_linewidth_percent_of_frequency": 4.7, "cubic_forces_at_classical_thermal_displacements_percent_of_harmonic": 25, "four_phonon_percent_of_heat_carrying_phonons_scattering": 12, "tunnelling_percent_of_conductivity": 19}, "ground_state": {"method": "r²SCAN", "program": "dft", "energy_above_hull_meV_per_atom": 73, "magnetic_order": "none"}, "notes_on_the_results": {"notes": ["The conductivity would be 12% higher without four-phonon scattering, and 1% lower in the relaxation-time approximation.", "Our own correction for the longest sound waves, which phono3py's mesh samples poorly, gives 10% of the conductivity.", "The grains' walls are taken to scatter every phonon. The conductivity in grains includes 0.60 W/(m K) of tunnelling, which was calculated again with the walls' scattering added to the modes' widths. The values by axis within one grain include tunnelling.", "Tunnelling isn't calculated again for the mean values without four-phonon scattering and with one isotope of each element, but is held at 0.60 W/(m K).", "By the fitted force constants, the lowest optical mode at Γ is 45 cm⁻¹, moving the atoms mostly along b, with 56% of its kinetic energy on In (47% on In2), 30% on Zn and 14% on O; and the lowest mode of the waves that double the cell, at q = (0, 0, 1/2), is 24 cm⁻¹, moving the atoms mostly along b, with 63% of its kinetic energy on In (35% on In2 and 28% on In1), 20% on Zn and 17% on O. Under 40 cm⁻¹ the fit can be off by tens of cm⁻¹, and can hide a weak instability. A mode can be low because its atoms are heavy, so these shares needn't show which atom is held most loosely.", "At 600 K its phonons are strongly damped. Heat then also shifts their frequencies, which is left out, and can change the value by a third or more.", "A separate calculation of its harmonic spectrum, by frozen waves, found no imaginary mode at its own wavevectors.", "The remaining notes are on the crystal's structure and ground state.", "Another structure of this formula, one from the Materials Project in space group Fd-3m, lies 40 meV per atom below the crystal."]}, "run_times": {"this_property": ["Drawing of randomly displaced supercells: 2 s on 4 vCPUs (AMD EPYC).", "r²SCAN single point, 54 runs: from 12 s (84 atoms, 2×2×2 k-mesh) to 72 s (112 atoms, 24 k-points) on 16 vCPUs, summing to 28 min.", "r²SCAN DFPT permittivity and Born charges with their ground state (28 atoms, 90 k-points, further k-points of its own for the field's response): 1.8 min on 16 vCPUs (AMD EPYC).", "phono3py and FourPhonon, phonon Boltzmann transport with three-phonon scattering and randomly sampled four-phonon processes, after a fit of force constants to given forces (28 atoms, 325 three-phonon q-points): 6.0 min on 16 vCPUs (Intel Xeon).", "Together these used 9.7 vCPU-hours."]}}